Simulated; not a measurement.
{"material": "amorphous SiO₂/largely crystalline HfO₂ with an oxide layer of 50% Li and 50% Lu", "family": "dipole layers between amorphous silica and largely crystalline hafnia", "design": {"dopant": "Li", "codopant": "Lu", "share": 50}, "added_cations_1e14_per_cm2": {"Li": 3.63, "Lu": 3.63}, "method": "Learned potentials made this structure. NEP89 quenched the two films, and PET-MAD relaxed them, and then, with every mass set to 25 u, melted the middle of the stack at 5000 K, held it at 3200 K for 4.5 ps, cooled it to 1400 K in 9 ps and then to 100 K, and relaxed it. r²SCAN at 500 eV (PAW, Γ point, dipole correction) then relaxed it for up to 12 steps, towards 0.12 eV/Å. Atoms tagged 0 stayed where the potentials put them, and those tagged 2 moved as one body. The undoped stacks' and crystalline oxides' values were calculated beforehand in the DFT code, with the same PAW files. A threshold shift is the vacuum step of a blank, which is the same stack with a layer of HfO₂, less this stack's.", "check_against_measurements": "This method missed its check: for six elements, differences between mean shifts were 0.32 V off, where 0.25 was allowed and predicting no change gives 0.44. That supports a large change's direction, and not its size. The other quantities are unchecked. No measured shift was compared for Li. No measured shift was compared for Lu.", "limits": "There is no silicon channel, gate metal or fixed charge, and the layer was put at the interface by hand. The potentials have no explicit long-range electrostatics. PET-MAD's energies favour large dipoles more than r²SCAN's do, so it probably exaggerates differences between layers. The slab's free faces can set its gap. The melt's height is fixed by an assumed volume for each oxide, which the added thickness mostly repeats.", "note": "This is one small glass. Its step scatters from glass to glass by 0.6 to 1.2 V, depending on the layer, so only the mean of many is a prediction. A state's shares are as the DFT code divides it among the atoms, and another division would give other shares.", "zero_of_the_shifts": "The blank only adds HfO₂ to HfO₂, which should shift nothing, yet its vacuum step lies 0.26 ± 0.05 V from that of the stack with no layer, for an unknown cause. So the zero of these shifts is unsure by about that much, and those from the blank were mostly more negative than the measured ones.", "threshold_shift_of_all_cells_V": {"mean": -0.632, "standard_error": 0.084, "cells": 128, "mean_from_the_stack_with_no_layer": -0.367}, "r2SCAN": {"vacuum_step_hafnia_less_silica_eV": -0.117, "slab_gap_eV": 4.121, "highest_filled_state_shares": {"Si": 0.0, "O": 0.95, "Hf": 0.05, "Li": 0.0, "Lu": 0.0}, "lowest_empty_state_shares": {"Si": 0.15, "O": 0.63, "Hf": 0.12, "Li": 0.04, "Lu": 0.06}, "threshold_shift_V": -1.357, "largest_force_left_eV_per_angstrom": 0.067, "dopants": {"Li": {"effective_coordination_number": 2.94, "oxygen_bond_angstrom": 1.943, "share_of_its_oxygens_on_Si": 0.46, "share_of_its_oxygens_on_Hf": 0.54}, "Lu": {"effective_coordination_number": 5.1, "oxygen_bond_angstrom": 2.222, "share_of_its_oxygens_on_Si": 0.44, "share_of_its_oxygens_on_Hf": 0.61}}, "Si_O_Si_bridges": 42, "oxygens_on_one_Si": 12, "O_O_bonds": 0}, "structure_from_the_learned_potentials": {"cell_angstrom": [10.5, 10.5, 28.0], "elements": "Si Si O O O O O Si O O Si O O O Si O O O Si O O Si Si O O O O Si O O O O Si O Si O Si O Si O O O O O Si O Si Si Si O O Si Si O O O O O O Si O O O O O Si O Si Si O Si O O O O Hf O Hf Hf Hf O O O O O O Hf Hf Hf O O O Hf Hf Hf O O O O O Hf O O O O Hf Hf O O Hf O Hf O O O Hf Hf O O O Hf Hf O O Hf O Hf Hf O Hf O Hf O O O O O O O O O O O O Li O Lu O O Lu Li Lu Li O Li Lu O O O O", "tags": "0001110101000000110010010001101100011110110111111000000001011011000101102221221221121121121221121121222211112222121212121211112221221111111122221111111111111111", "positions_angstrom": [[7.484, 8.54, 6.085], [7.099, 0.85, 6.074], [1.597, 6.34, 5.743], [5.511, 0.631, 11.78], [5.215, 4.473, 12.08], [8.129, 0.449, 11.717], [4.735, 9.194, 8.752], [0.324, 7.128, 11.498], [6.748, 2.186, 5.207], [0.654, 10.443, 11.389], [2.865, 2.581, 6.21], [6.34, 3.605, 7.318], [8.898, 7.745, 6.132], [1.711, 3.65, 5.773], [1.023, 4.974, 6.384], [5.766, 0.5, 6.974], [2.538, 4.753, 12.531], [7.621, 4.925, 12.148], [5.43, 6.338, 5.849], [4.28, 2.982, 5.57], [6.832, 2.665, 10.812], [6.027, 9.98, 8.224], [9.657, 0.68, 7.904], [9.77, 2.741, 11.454], [5.428, 6.012, 7.464], [2.886, 7.628, 7.7], [1.308, 4.886, 7.986], [3.685, 3.941, 11.813], [1.096, 6.237, 10.393], [9.919, 5.189, 6.193], [6.764, 0.216, 9.505], [8.665, 5.252, 14.495], [6.574, 5.019, 8.101], [10.076, 2.051, 8.698], [5.82, 3.424, 5.777], [1.464, 2.882, 10.026], [6.852, 1.042, 10.971], [3.672, 2.401, 12.41], [1.721, 7.308, 15.54], [6.456, 7.503, 5.419], [3.52, 1.216, 10.058], [9.859, 4.533, 9.555], [7.07, 8.876, 7.633], [1.29, 7.792, 12.565], [6.536, 4.231, 11.152], [6.484, 4.952, 9.703], [8.312, 6.051, 13.125], [3.947, 1.016, 11.621], [0.504, 9.485, 10.127], [3.097, 2.569, 7.81], [2.08, 8.963, 5.614], [1.762, 10.338, 6.444], [2.645, 7.499, 6.095], [8.332, 1.097, 7.094], [2.472, 10.2, 7.888], [7.482, 9.965, 5.274], [10.321, 6.966, 8.143], [2.011, 8.863, 9.827], [4.007, 6.961, 5.406], [0.396, 5.676, 9.052], [3.276, 10.324, 12.434], [2.395, 1.121, 5.689], [9.856, 10.02, 9.057], [3.752, 3.813, 10.16], [0.201, 0.15, 6.774], [9.241, 6.435, 7.022], [7.943, 5.784, 7.714], [10.344, 3.005, 10.006], [3.154, 8.936, 8.622], [10.003, 8.261, 10.682], [2.92, 2.624, 9.418], [5.884, 4.93, 5.121], [5.634, 4.05, 20.862], [5.637, 7.551, 20.856], [8.162, 0.557, 21.057], [8.044, 8.795, 17.749], [8.159, 7.555, 21.054], [4.378, 0.55, 22.44], [0.478, 0.674, 18.708], [9.628, 4.053, 22.452], [2.908, 7.547, 21.047], [5.566, 5.949, 15.19], [4.387, 4.992, 17.798], [0.387, 0.563, 20.858], [10.338, 2.35, 17.564], [9.189, 1.514, 15.522], [4.379, 4.048, 22.445], [5.512, 0.725, 18.727], [0.887, 7.456, 18.735], [5.668, 2.302, 22.82], [8.049, 9.028, 15.756], [0.384, 4.051, 20.869], [9.628, 7.554, 22.44], [6.362, 7.928, 15.238], [2.755, 3.799, 18.581], [3.228, 2.296, 22.874], [9.814, 6.199, 12.393], [4.479, 2.61, 18.736], [0.42, 9.305, 22.803], [2.606, 6.05, 14.986], [1.796, 9.301, 21.335], [0.386, 7.549, 20.858], [2.912, 0.554, 21.049], [3.229, 9.298, 22.861], [9.594, 7.499, 17.946], [0.912, 1.958, 15.754], [3.987, 4.858, 15.848], [0.395, 3.21, 14.321], [8.478, 5.809, 22.873], [9.631, 0.555, 22.443], [5.639, 0.561, 20.86], [1.792, 2.301, 21.348], [4.977, 9.396, 15.256], [5.668, 9.302, 22.807], [6.764, 9.517, 19.156], [7.044, 5.803, 21.345], [8.317, 1.919, 17.247], [8.159, 4.054, 21.066], [7.102, 2.175, 13.978], [3.23, 5.804, 22.871], [6.112, 4.058, 18.629], [7.047, 9.305, 21.344], [1.785, 2.185, 19.247], [2.101, 7.733, 17.073], [3.084, 9.868, 16.353], [6.437, 0.974, 16.872], [4.377, 7.548, 22.435], [1.792, 5.798, 21.348], [8.481, 9.304, 22.872], [1.559, 9.748, 13.083], [0.418, 5.805, 22.819], [7.044, 2.305, 21.35], [9.082, 0.112, 18.128], [0.392, 0.444, 14.136], [1.366, 9.325, 19.225], [4.892, 3.265, 15.227], [6.852, 5.716, 19.262], [2.294, 3.593, 16.653], [6.517, 7.602, 17.179], [1.794, 5.669, 19.138], [8.48, 2.303, 22.879], [5.668, 5.802, 22.812], [0.42, 2.3, 22.822], [2.908, 4.05, 21.062], [5.762, 7.28, 18.943], [7.438, 7.343, 13.47], [0.883, 5.123, 13.77], [3.086, 1.038, 15.342], [4.021, 10.188, 18.034], [9.188, 1.748, 13.214], [8.456, 9.54, 10.492], [6.871, 4.08, 14.832], [9.544, 10.133, 15.387], [0.265, 6.747, 15.253], [9.265, 6.266, 16.132], [5.385, 1.18, 14.922], [1.22, 0.153, 16.9], [2.146, 8.714, 14.825], [7.097, 2.271, 19.154], [7.331, 3.738, 16.933]]}, "structure_after_r2SCAN": {"cell_angstrom": [10.5, 10.5, 28.0], "elements": "Si Si O O O O O Si O O Si O O O Si O O O Si O O Si Si O O O O Si O O O O Si O Si O Si O Si O O O O O Si O Si Si Si O O Si Si O O O O O O Si O O O O O Si O Si Si O Si O O O O Hf O Hf Hf Hf O O O O O O Hf Hf Hf O O O Hf Hf Hf O O O O O Hf O O O O Hf Hf O O Hf O Hf O O O Hf Hf O O O Hf Hf O O Hf O Hf Hf O Hf O Hf O O O O O O O O O O O O Li O Lu O O Lu Li Lu Li O Li Lu O O O O", "tags": "0001110101000000110010010001101100011110110111111000000001011011000101102221221221121121121221121121222211112222121212121211112221221111111122221111111111111111", "positions_angstrom": [[7.484, 8.54, 6.085], [7.099, 0.85, 6.074], [1.597, 6.34, 5.743], [5.736, 0.777, 11.876], [5.354, 4.258, 12.012], [8.328, 0.276, 11.548], [4.735, 9.194, 8.752], [0.496, 7.05, 11.433], [6.748, 2.186, 5.207], [0.745, 10.365, 11.561], [2.865, 2.581, 6.21], [6.34, 3.605, 7.318], [8.898, 7.745, 6.132], [1.711, 3.65, 5.773], [1.023, 4.974, 6.384], [5.766, 0.5, 6.974], [2.638, 4.73, 12.303], [7.8, 4.71, 12.091], [5.43, 6.338, 5.849], [4.28, 2.982, 5.57], [7.072, 2.593, 10.638], [6.027, 9.98, 8.224], [9.657, 0.68, 7.904], [9.957, 2.671, 11.484], [5.428, 6.012, 7.464], [2.886, 7.628, 7.7], [1.308, 4.886, 7.986], [3.795, 3.864, 11.692], [1.27, 6.266, 10.263], [9.919, 5.189, 6.193], [6.775, 0.163, 9.503], [9.067, 5.044, 14.34], [6.574, 5.019, 8.101], [10.076, 2.051, 8.698], [5.82, 3.424, 5.777], [1.57, 2.717, 10.004], [7.05, 0.996, 10.936], [3.634, 2.317, 12.264], [2.28, 6.864, 15.343], [6.456, 7.503, 5.419], [3.806, 1.208, 9.939], [9.964, 4.505, 9.622], [7.07, 8.876, 7.633], [1.484, 7.674, 12.479], [6.684, 4.104, 11.091], [6.543, 4.928, 9.7], [8.596, 5.815, 12.983], [4.153, 0.978, 11.522], [0.537, 9.504, 10.221], [3.097, 2.569, 7.81], [2.08, 8.963, 5.614], [1.762, 10.338, 6.444], [2.645, 7.499, 6.095], [8.332, 1.097, 7.094], [2.472, 10.2, 7.888], [7.482, 9.965, 5.274], [10.321, 6.966, 8.143], [2.037, 8.899, 9.845], [4.007, 6.961, 5.406], [0.426, 5.679, 9.043], [3.578, 10.107, 12.064], [2.395, 1.121, 5.689], [9.917, 10.044, 9.104], [3.848, 3.807, 10.047], [0.201, 0.15, 6.774], [9.241, 6.435, 7.022], [7.943, 5.784, 7.714], [10.461, 2.959, 10.011], [3.154, 8.936, 8.622], [10.095, 8.209, 10.717], [3.038, 2.568, 9.397], [5.884, 4.93, 5.121], [6.209, 3.496, 20.695], [6.211, 6.996, 20.688], [8.736, 0.002, 20.889], [8.598, 8.243, 17.642], [8.734, 7.001, 20.886], [4.952, -0.004, 22.272], [1.041, 0.127, 18.558], [10.202, 3.498, 22.284], [3.482, 6.993, 20.879], [6.058, 5.487, 15.069], [4.944, 4.449, 17.636], [0.962, 0.009, 20.691], [10.852, 1.848, 17.466], [9.642, 1.067, 15.386], [4.954, 3.494, 22.278], [6.069, 0.19, 18.567], [1.458, 6.914, 18.568], [6.242, 1.748, 22.652], [8.645, 8.402, 15.64], [0.958, 3.496, 20.701], [10.202, 6.999, 22.273], [6.837, 7.469, 15.146], [3.32, 3.257, 18.449], [3.803, 1.742, 22.707], [10.055, 5.987, 12.222], [5.039, 2.064, 18.591], [0.994, 8.751, 22.635], [3.038, 5.504, 14.87], [2.371, 8.747, 21.168], [0.96, 6.995, 20.69], [3.486, -0.001, 20.882], [3.804, 8.744, 22.693], [10.158, 6.96, 17.804], [1.385, 1.55, 15.665], [4.486, 4.354, 15.701], [0.816, 2.809, 14.235], [9.053, 5.254, 22.706], [10.206, -0.0, 22.276], [6.213, 0.006, 20.693], [2.366, 1.746, 21.181], [5.534, 8.96, 15.104], [6.242, 8.747, 22.64], [7.343, 9.01, 19.014], [7.618, 5.249, 21.177], [8.847, 1.405, 17.136], [8.734, 3.499, 20.898], [7.655, 1.787, 13.822], [3.804, 5.249, 22.704], [6.662, 3.527, 18.483], [7.621, 8.751, 21.176], [2.349, 1.636, 19.079], [2.645, 7.286, 16.879], [3.647, 9.404, 16.17], [6.987, 0.456, 16.709], [4.951, 6.994, 22.267], [2.366, 5.243, 21.18], [9.055, 8.75, 22.704], [2.061, 9.472, 13.059], [0.993, 5.251, 22.652], [7.618, 1.75, 21.183], [9.664, -0.452, 17.903], [0.913, 0.044, 14.178], [1.922, 8.784, 19.051], [5.431, 2.798, 15.054], [7.416, 5.176, 19.096], [2.831, 3.058, 16.522], [7.007, 7.13, 17.081], [2.387, 5.141, 18.965], [9.054, 1.749, 22.711], [6.242, 5.248, 22.644], [0.994, 1.746, 22.654], [3.483, 3.495, 20.895], [6.275, 6.7, 18.795], [7.753, 7.126, 13.28], [1.059, 4.767, 13.656], [3.663, 0.506, 15.039], [4.601, 9.656, 17.848], [9.708, 1.278, 13.056], [8.453, 9.29, 10.406], [7.429, 3.646, 14.758], [10.039, 9.681, 15.365], [0.769, 6.47, 15.045], [9.732, 6.205, 15.915], [5.964, 0.729, 14.73], [1.841, -0.262, 16.753], [2.795, 8.233, 14.598], [7.66, 1.729, 19.0], [7.876, 3.226, 16.804]]}, "run_times": ["melt and quench of 2 cells with the learned potential PET-MAD, 64 runs (160 atoms): 1,886 to 5,383 s each on 4 vCPUs (AMD EPYC, Intel Xeon).", "r²SCAN relaxation, 128 runs (160 atoms): 102 to 1,441 s each on 16 vCPUs (AMD EPYC, Intel Xeon).", "HSE06 single point, 4 runs (160 atoms): 375 to 519 s each on 16 vCPUs (AMD EPYC)."]}